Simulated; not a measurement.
{"formula": "ZrNi2Si2", "space_group": "I4/mmm", "property": "electric field gradients and quadrupole couplings", "method": {"name": "r²SCAN", "program": "our DFT code", "known_error": "In our tests on 74 crystals, 83 quadrupole couplings of various elements lay typically 10% from the measured ones, and within 25% four times in five, though small ones can be far off."}, "notes": ["The gradients are for atoms at rest. Vzz is the tensor's principal value of largest size. A coupling is the size of eQVzz/h, for the isotope's tabulated quadrupole moment Q (Stone, IAEA, INDC(NDS)-0833, 2021).", "The gradient at Ni is less sure than the known error says. In our repeats of gradients over 0.3 × 10²¹ V/m² that passed our other checks, our DFT code's and VASP's sizes differed by over a quarter at 17 of 48 sites of Ni and 12 of 44 of Ir, against 4% of all others."], "caution": "Some of these results are doubtful; see the notes after them.", "structure": {"cell": {"a": 3.752, "c": 9.637}, "sites": [["Zr", "2a", 0, 0, 0], ["Ni", "4d", 0, 0.5, 0.25], ["Si", "4e", 0, 0, 0.3792]], "relaxed_in": "r²SCAN", "starting_structure": "a measured one from the Crystallography Open Database"}, "values": {"sites": {"Zr": {"Vzz_1e21_V_per_m2": 0.72, "asymmetry": 0.0, "isotope": "91Zr", "quadrupole_coupling_size_MHz": 3.08, "highest_NQR_line_MHz": 0.924}, "Ni": {"Vzz_1e21_V_per_m2": 0.44, "asymmetry": 0.0, "Vzz_axis": "along c", "isotope": "61Ni", "quadrupole_coupling_size_MHz": 1.72, "highest_NQR_line_MHz": 0.86}, "Si": {"Vzz_1e21_V_per_m2": 1.18, "asymmetry": 0.0}}}, "ground_state": {"method": "r²SCAN", "program": "our DFT code", "energy_above_hull_meV_per_atom": 0, "magnetic_order": "none"}, "notes_on_the_results": {"notes": ["At Ni, a coarser mesh of k-points changes the gradient by 6%.", "By Löwdin's projections, Ni's d orbitals hold 8.91 electrons, and dxy + dx²−y² − (dxz + dyz)/2 − dz² is +0.01, with z along the axis of Vzz. These counts move charge from anions to cations, so they compare only between sites with like neighbours, and to about 0.03 electron. A positive imbalance makes Vzz more positive, but uneven p orbitals, which aren't counted, often outweigh it.", "At Zr and Si, a coarser mesh of k-points may change the gradient by up to a quarter, or by 0.04 × 10²¹ V/m² where it is small."]}, "run_times": {"this_property": ["Our DFT code, r²SCAN single point with electric field gradients, 2 runs (5 atoms): 11 s (3,087 k-points) and 36 s (6,561 k-points) on 4 vCPUs.", "Our DFT code, r²SCAN single point (5 atoms, 1,600 k-points): 7 s on 4 vCPUs (AMD EPYC).", "Together these used 3.6 vCPU-minutes."]}}